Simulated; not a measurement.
{"formula": "Ta2MoFe", "space_group": "P4/mmm", "property": "altermagnetism and spin splitting", "method": {"name": "r²SCAN", "program": "dft", "known_error": "Its classing of a given order agreed with a second analysis for all 137 antiferromagnets in our tests, so it is as sure as the calculated order and structure."}, "notes": ["The values leave out spin–orbit coupling.", "The remaining notes are on the crystal's structure and ground state.", "r²SCAN puts the magnetic metals Cr, Fe and Co too low in energy beside many of their compounds, so one that has been made can seem unstable, most of all where that element is among its competing phases.", "r²SCAN can give a metal moments that are too large, or that the real one lacks, and can choose the wrong order."], "structure": {"cell": {"a": 4.429, "c": 3.163}, "sites": [["Ta", "2e", 0, 0.5, 0.5], ["Mo", "1a", 0, 0, 0], ["Fe", "1c", 0.5, 0.5, 0]], "relaxed_in": "r²SCAN", "starting_structure": "a calculated one from the Alexandria database"}, "values": {"is_altermagnet": false, "largest_spin_moment_within_a_sphere_μB": 1.48}, "ground_state": {"method": "r²SCAN", "program": "dft", "energy_above_hull_meV_per_atom": 55, "magnetic_order": "antiferromagnetic"}, "notes_on_the_results": {"notes": ["In the calculated order, spins are parallel out to 3.16 Å, and opposed in all of the Fe–Fe pairs at 4.43 Å and in all at 5.44 Å. The real crystal's pattern can be another.", "It isn't an altermagnet, since a translation takes one spin's atoms to the other's, which makes the two spins' bands the same at every k-point. None of the orders that were searched is one."]}}